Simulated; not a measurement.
{"formula": "Y2O3", "space_group": "P-3m1", "property": "band gap", "method": {"name": "HSE06, without phonons or spin–orbit coupling, but for the values that name the coupling", "program": "dft"}, "caution": "The crystal's structure or ground state is in some doubt; see the notes after the results.", "structure": {"cell": {"a": 3.655, "c": 5.847}, "sites": [["Y", "2d", "1/3", "2/3", 0.2492], ["O", "1a", 0, 0, 0], ["O", "2d", "1/3", "2/3", 0.6467]], "relaxed_in": "r²SCAN", "starting_structure": "a calculated one from the Open Quantum Materials Database"}, "values": {"band_gap_eV": 5.75, "gap_type": "indirect", "valence_top_at": "Γ", "conduction_bottom_at": "K", "least_direct_gap_eV": 6.03, "least_direct_gap_at": "Γ", "band_gap_with_spin_orbit_eV": 5.75}, "measured": ["Measured on Y2O3 (Ia-3): band gap 5.6 eV (approximate).", "Measured on Y2O3 (cubic, Ia-3): band gap 5.6 eV.", "Measured on Y2O3 (bixbyite, Ia-3): band gap 5.5 eV.", "Measured on Y2O3 (Ia-3): optical gap 5.61 eV (polycrystal, Tauc analysis of the UV absorption edge)."], "ground_state": {"method": "r²SCAN", "program": "dft", "energy_above_hull_meV_per_atom": 55, "band_gap_eV": 4.69, "magnetic_order": "none"}, "notes_on_the_results": {"notes": ["Spin–orbit coupling doesn't change the gap in r²SCAN on this structure, and so is taken not to change HSE06's.", "The remaining notes are on the crystal's structure and ground state.", "The crystal lies 55 meV per atom above another structure of this formula, a measured one (COD 1513300) in space group Ia-3."], "on_the_method": {"known_error": "In our tests on crystals other than halides to which it gave 4 to 6 eV, HSE06 missed 14 measured band gaps by 0.4 eV on average, nearly always too narrow, and 28 edges of absorption by as much, either way."}}, "run_times": {"this_property": ["HSE06 single point with band energies (5 atoms, 100 k-points, bands at 2 k-points): 12 s on 16 vCPUs (AMD EPYC).", "r²SCAN+SOC single point with band energies (5 atoms, 196 k-points, with a search for the band edges): 12 s on 16 vCPUs (AMD EPYC).", "Together these used 6.4 vCPU-minutes.", "Of these, the runs added for a study of the band edges with spin–orbit coupling used 3.2 vCPU-minutes."]}}